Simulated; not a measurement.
{"formula": "Ti6PtGa5", "space_group": "Immm", "property": "relaxed structure and formation energy", "method": {"name": "r²SCAN", "program": "dft", "known_error": "On alloys and other crystals with few anions or none in our tests, it missed measured formation enthalpies by 0.05 eV per atom and volumes by 1.5% on average. Its competing phases and elements may have used any of our builds. Put on one zero, their energies agreed within 0.13 meV per atom in nine of ten, but about one magnetic run in fifty ended in another state."}, "notes": ["A learned potential took the relaxation's first steps, and DFT finished it. No distortion of lower symmetry was looked for, except any that an order of spins or orbitals brings, so the crystal may be unstable against one.", "The values with spin–orbit coupling rest on a further run, with no atom moved and the spins started along c. All the others leave it out.", "The hull is built from a list of measured and predicted phases of these elements, in the same method. Most of those were relaxed by a learned potential and then loosely by DFT, which in a few left the potential's cell as it was.", "In our tests the cohesive energies of 22 transition metals missed by 0.4 eV per atom on average, and a compound carries its elements' errors in proportion.", "The states at the Fermi level are averaged over about 0.1 eV.", "A label such as Ti1 counts that element's sites, in the structure's order.", "The formation energy is relative to ω-Ti (lower in r²SCAN than its usual form), fcc Pt and α-Ga.", "Our list of phases has no other structure of this formula, so none was compared.", "r²SCAN can give a metal moments that are too large, or that the real one lacks, and can choose the wrong order."], "caution": "Some of these results are doubtful; see the notes after them.", "values": {"formation_energy_eV_per_atom": -0.61, "energy_above_hull_meV_per_atom": 6, "cohesive_energy_eV_per_atom": 4.61, "band_gap_eV": 0.0, "states_at_fermi_level_per_eV_per_atom": 0.61, "unenhanced_sommerfeld_coefficient_mJ_per_K2_per_mol_of_atoms": 1.43, "density_g_per_cm3": 7.42, "volume_Å3_per_atom": 15.5, "magnetic_order": "antiferromagnetic", "kind_of_order_is_decided_in_this_method": true, "net_moment_μB_per_formula_unit": 0.0, "formation_energy_with_spin_orbit_eV_per_atom": -0.61, "band_gap_with_spin_orbit_eV": 0.0, "states_at_fermi_level_with_spin_orbit_per_eV_per_atom": 0.6, "dimensions_of_bonding": 3, "is_polar": false, "nearest_neighbours_Å": {"Pt–Ga": 2.74, "Ti–Ga": 2.77}, "neighbours": {"Ti1": "6 Ga (4 at 2.77 and 2 at 2.80 Å), 4 Ti at 2.80 Å and 2 Pt at 2.82 Å [cuboctahedron]", "Ti2": "7 Ga at 2.77 to 2.84 Å, 4 Ti (2 at 2.79 and 2 at 2.80 Å) and 1 Pt at 2.84 Å [cuboctahedron]", "Pt": "4 Ga at 2.74 Å and 8 Ti (4 at 2.82 and 4 at 2.84 Å) [cuboctahedron]", "Ga1": "8 Ti (4 at 2.77 and 4 at 2.79 Å) and 4 Ga at 2.81 Å [cuboctahedron]", "Ga2": "2 Pt at 2.74 Å, 8 Ti (2 at 2.77, 4 at 2.81 and 2 at 2.84 Å) and 2 Ga at 2.84 Å [cuboctahedron]", "Ga3": "8 Ti (4 at 2.77, 2 at 2.80 and 2 at 2.81 Å) and 4 Ga (2 at 2.81 and 2 at 2.84 Å) [cuboctahedron]"}, "shortest_distances_of_other_pairs_Å": {"Pt–Pt": 3.93}, "lowest_mixture_of_other_formulas": [{"formula": "TiGa", "space_group": "P4/mmm", "share_of_atoms": 0.417, "formation_energy_eV_per_atom": -0.527, "structure_is_from": "the Materials Project"}, {"formula": "Ti5Ga3", "space_group": "I4/mcm", "share_of_atoms": 0.333, "formation_energy_eV_per_atom": -0.507, "structure_is_from": "the Materials Project"}, {"formula": "TiPtGa", "space_group": "P-62c", "share_of_atoms": 0.25, "formation_energy_eV_per_atom": -0.909, "structure_is_by_analogy": true}], "energy_above_that_mixture_meV_per_atom": 6}, "structure": {"cell": {"a": 3.933, "b": 7.92, "c": 11.942}, "sites": [["Ti", "4g", 0, 0.2544, 0], ["Ti", "8l", 0, 0.2461, 0.3326], ["Pt", "2b", 0, 0.5, 0.5], ["Ga", "2c", 0.5, 0.5, 0], ["Ga", "4i", 0, 0, 0.1597], ["Ga", "4j", 0.5, 0, 0.3317]], "relaxed_in": "r²SCAN", "before_relaxation": {"source": "a calculated one from the Alexandria database", "space_group": "Immm", "cell": {"a": 3.951, "b": 7.942, "c": 11.99}, "sites": [["Ti", "4g", 0, 0.2543, 0], ["Ti", "8l", 0, 0.2473, 0.3327], ["Pt", "2b", 0, 0.5, 0.5], ["Ga", "2c", 0.5, 0.5, 0], ["Ga", "4i", 0, 0, 0.1606], ["Ga", "4j", 0.5, 0, 0.3327]]}}, "notes_on_the_results": {"notes": ["The relaxed crystal is itself among the listed phases, one from Alexandria.", "In its magnetic order, a distortion strains the crystal by up to 0.5%, which is averaged out in the structure that is given."]}, "run_times": {"relaxation_and_ground_state": ["The learned potential PET-MAD, first guess at the structure, which DFT may not use (12 atoms): 14 s on 4 vCPUs (Intel Xeon).", "r²SCAN single point, 9 runs (12 atoms): from 12 s (48 k-points, spin-polarised) to 74 s (189 k-points, spin-polarised, light settings) on 4 vCPUs (AMD EPYC), summing to 5.8 min.", "r²SCAN single point, 32 runs (spin-polarised): from 8 s (12 atoms, 189 k-points, light settings) to 4.2 min (24 atoms, 150 k-points, light settings) on 16 vCPUs (AMD EPYC), summing to 22 min.", "r²SCAN relaxation, 8 runs (spin-polarised): from 25 s (12 atoms, 288 k-points, 5 steps) to 1.9 min (24 atoms, 320 k-points, 4 steps) on 16 vCPUs (AMD EPYC), summing to 7.4 min.", "r²SCAN single point (12 atoms, 189 k-points, spin-polarised, light settings): 2.8 min on 16 vCPUs (AMD EPYC).", "r²SCAN single point with band energies (24 atoms, 240 k-points, bands at 194 k-points, spin-polarised): 2.4 min on 16 vCPUs (AMD EPYC).", "r²SCAN single point with density of states (24 atoms, 48 k-points, 384-point k-mesh for the density of states, spin-polarised): 54 s on 16 vCPUs (AMD EPYC).", "r²SCAN+SOC single point with density of states (24 atoms, 48 k-points, 384-point k-mesh for the density of states): 3.2 min on 16 vCPUs (AMD EPYC).", "Together these used 11 vCPU-hours."]}}